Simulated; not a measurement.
{"formula": "CdZn7Se8", "space_group": "F-43m", "property": "surface energy and band edges", "of": {"face": "(1 0 0)", "termination": "half a plane of Zn, with 4 Se at 1.40 Å beneath it as cut"}, "method": {"name": "r²SCAN on a slab, with HSE06 for the band edges that are marked so", "program": "dft", "known_error": "In our tests on ten faces, ionisation energies were on average 0.4 eV off in HSE06 and 0.8 in r²SCAN, and up to 1.1 and 1.7 too low (MgO), and seven faces' affinities 0.3 and 0.4 eV off on average, and up to 0.9 and 1.2; the surface energy is untested."}, "notes": ["The cut leaves half of one plane on each side, and a face that ends in a whole plane can have very different values.", "The cut breaks 12.2 Zn–Se (2.45 to 2.47 Å) bonds per nm², for the two new faces together.", "The slab is bare and stoichiometric. A learned potential (PET-OMat) chose its cut and starting positions, from which r²SCAN relaxed it, with its middle held. A reconstruction may have been missed.", "The remaining notes are on the crystal's structure and ground state.", "The gap in r²SCAN is typically 20 to 30% too narrow, by our tests."], "caution": "Some of these results are doubtful; see the notes after them.", "values": {"surface_energy_J_per_m2": 0.54, "ionisation_energy_eV": 5.61, "electron_affinity_eV": 3.93, "ionisation_energy_hse06_eV": 5.92, "electron_affinity_hse06_eV": 3.7, "gap_at_face_eV": 1.68, "tensile_surface_stress_averaged_over_directions_N_per_m": -0.2, "outer_atoms_move_out_from_slab_middle_A": {"Zn": -1.21}}, "structure": {"cell": {"a": 11.452}, "sites": [["Cd", "4a", 0, 0, 0], ["Zn", "4b", 0.5, 0.5, 0.5], ["Zn", "24g", 0.0007, 0.25, 0.25], ["Se", "16e", 0.3749, 0.3749, 0.3749], ["Se", "16e", 0.8692, 0.8692, 0.8692]], "relaxed_in": "r²SCAN", "starting_structure": "an ordered model of a disordered alloy, made by putting other elements into a structure from the Materials Project or the Crystallography Open Database and relaxing it with the learned potential PET-OMat", "slab": {"atoms": 48, "thickness_A": 17.2, "surface_cell": {"a": 8.1, "b": 8.1, "gamma": 90.0}}}, "ground_state": {"method": "r²SCAN", "program": "dft", "energy_above_hull_meV_per_atom": 12, "magnetic_order": "none"}, "notes_on_the_results": {"notes": ["Relaxing moves Zn atoms by up to 1.2 Å, so the values are of a face that has rearranged, and may no longer end as it was cut."]}, "run_times": {"this_property": ["The learned potential PET-OMat, first guess at the structure, which DFT may not use (16 atoms): 12 s on 4 vCPUs (Intel Xeon).", "The learned potential PET-OMat, screening and relaxations of candidate slabs, 4 runs (at most 128 atoms): from 38 s (1 face) to 3.4 min (7 faces) on 16 vCPUs, summing to 8.9 min.", "r²SCAN single point, 17 runs: from 20 s (48 atoms, 9 k-points, cell with vacuum) to 7.7 min (96 atoms, 21 k-points, cell with vacuum) on 16 vCPUs, summing to 46 min.", "r²SCAN single point, 7 runs: from 12 s (16 atoms, 40 k-points) to 95 s (48 atoms, 6 k-points, cell with vacuum) on 4 vCPUs, summing to 4.1 min.", "r²SCAN relaxation in a fixed cell, 6 runs (4 k-points, cell with vacuum): from 12 s (32 atoms, 4 steps) to 2.3 min (96 atoms, 5 steps) on 16 vCPUs, summing to 5.9 min.", "r²SCAN single point with band energies, 3 runs (cell with vacuum): from 33 s (48 atoms, 9 k-points, bands at 11 k-points) to 4.5 min (96 atoms, 4 k-points, bands at 14 k-points) on 16 vCPUs (AMD EPYC), summing to 8.3 min.", "r²SCAN single point with band energies (16 atoms, 3×3×3 k-mesh, bands at 1 k-point): 8 s on 4 vCPUs (AMD EPYC).", "HSE06 single point (16 atoms, 3×3×3 k-mesh): 20 s on 16 vCPUs (AMD EPYC).", "HSE06 single point, 2 runs (4 k-points, cell with vacuum): 7.2 min (32 atoms) and 54 min (48 atoms) on 16 vCPUs (AMD EPYC).", "HSE06 single point (64 atoms, 2 k-points, cell with vacuum): 32 min on 32 vCPUs (Intel Xeon).", "Together these used 52 vCPU-hours.", "These runs were for 6 cuts of its faces together."]}}